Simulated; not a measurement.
{"formula": "Ca2FeMoO6", "space_group": "C2/m", "property": "lattice thermal conductivity", "of": {"temperature_K": 300}, "method": {"name": "harmonic phonons by finite displacements in r²SCAN+U", "program": "Our DFT code for the forces and phonopy 4.13 for the interpolation, with our own scripts for the force constants and sums", "known_error": "In our tests of r²SCAN, 11 of 136 crystals with a measured structure had an imaginary mode, and in 7 crystals whose lowest mode was at 20i to 73i cm⁻¹, VASP's lay within 9 cm⁻¹ of it."}, "notes": ["Wavevectors q are in the reciprocal axes of the conventional cell.", "The remaining notes are on the crystal's structure and ground state.", "In our tests on oxides, the gap in r²SCAN with a U missed measured ones by 0.5 eV on average, and was about as often too wide as too narrow.", "r²SCAN+U can choose the wrong magnetic order, or give one to a crystal that really has none."], "caution": "Some of these results are doubtful; see the notes after them.", "structure": {"cell": {"a": 9.428, "b": 5.53, "c": 5.549, "beta": 125.66}, "sites": [["Ca", "4i", 0.2503, 0, 0.7317], ["Fe", "2a", 0, 0, 0], ["Mo", "2d", 0, 0.5, 0.5], ["O", "4i", 0.2596, 0, 0.1582], ["O", "8j", 0.056, 0.2589, 0.3207]], "relaxed_in": "r²SCAN+U (U = 2.5 eV on Fe and 2.7 eV on Mo)", "starting_structure": "a calculated one from the Alexandria database"}, "values": {"conductivity_W_per_m_K": null}, "ground_state": {"method": "r²SCAN+U", "program": "our DFT code", "energy_above_hull_meV_per_atom": 42, "magnetic_order": "antiferromagnetic"}, "notes_on_the_results": {"notes": ["No conductivity was calculated, since the Boltzmann equation needs every phonon to be real.", "There are imaginary modes at 3 of the 6 wavevectors that were calculated. The lowest calculated mode is 123i cm⁻¹ at the zone-boundary point q = (1, 0, 0). It has 57% of its kinetic energy on O and 43% on Ca. O moves furthest. So the crystal would distort at 0 K, unless zero-point motion prevents it. Heat can make such a structure stable, which harmonic phonons can't show.", "The remaining notes are on the crystal's structure and ground state.", "Another structure of this formula, a measured one (COD 4002219) in space group P2_1/c, lies 37 meV per atom below the crystal."]}, "run_times": {"this_property": ["Our DFT code, r²SCAN+U single point, 85 runs (spin-polarised): from 25 s (20 atoms, 256 k-points) to 15 min (40 atoms, 128 k-points) on 16 vCPUs, summing to 7.4 h.", "Our DFT code, PBEsol+U single point, 4 runs (20 atoms, spin-polarised): from 9 s (24 k-points, light settings) to 29 s (42 k-points) on 4 vCPUs (Intel Xeon), summing to 76 s.", "Our DFT code, PBEsol+U single point, 2 runs (20 atoms, spin-polarised): 14 s (196 k-points) and 31 s (192 k-points) on 16 vCPUs.", "Our DFT code, PBEsol+U search for the lowest filling of the orbitals, 2 runs (20 atoms, 15 k-points, spin-polarised, light settings): 8 to 60 s each on 4 vCPUs (Intel Xeon).", "Our DFT code, PBEsol+U relaxation (20 atoms, 81 k-points, spin-polarised, 6 steps): 26 s on 16 vCPUs (Intel Xeon).", "Our DFT code, PBEsol+U single point with band energies, 3 runs (20 atoms, 196 k-points, spin-polarised): from 17 s (bands at 15 k-points) to 47 s (bands at 162 k-points) on 16 vCPUs, summing to 87 s.", "Our DFT code, PBEsol+U DFPT permittivity and Born charges with their ground state (20 atoms, 108 k-points, further k-points of its own for the field's response, spin-polarised): 2.9 min on 16 vCPUs (AMD EPYC).", "phonopy, phonon spectrum and thermal properties from given force constants (10 atoms): 4 s on 4 vCPUs (AMD EPYC).", "phonopy, phonon density of states from given force constants (10 atoms): 3 s on 4 vCPUs (AMD EPYC).", "Together these used 121 vCPU-hours."]}}